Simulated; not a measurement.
{"formula": "TaNbPdAu", "space_group": "P4mm", "property": "relaxed structure and formation energy", "method": {"name": "r²SCAN", "program": "our DFT code", "known_error": "On alloys and other crystals with few anions or none in our tests, it missed measured formation enthalpies by 0.05 eV per atom and volumes by 1.5% on average. Its competing phases and elements may have used any of our builds. Put on one zero, their energies agreed within 0.13 meV per atom in nine of ten, but about one magnetic run in fifty ended in another state."}, "notes": ["A learned potential took the relaxation's first steps, and DFT finished it. No distortion of lower symmetry was looked for, except any that an order of spins or orbitals brings, so the crystal may be unstable against one.", "The values with spin–orbit coupling rest on a further run, with no atom moved. All the others leave it out. In our tests on six compounds, our DFT code and VASP differed by 0.01 eV per atom on average in the coupling's effect on the formation energy.", "The hull is built from a list of measured and predicted phases of these elements, in the same method. Most of those were relaxed by a learned potential and then loosely by DFT, which in a few left the potential's cell as it was.", "In our tests the cohesive energies of 22 transition metals missed by 0.4 eV per atom on average, and a compound carries its elements' errors in proportion.", "The states at the Fermi level are averaged over about 0.1 eV.", "Our list of phases has no other structure of this formula, so none was compared."], "caution": "Some of these results are doubtful; see the notes after them.", "values": {"formation_energy_eV_per_atom": -0.212, "energy_above_hull_meV_per_atom": 77, "cohesive_energy_eV_per_atom": 5.69, "band_gap_eV": 0.0, "states_at_fermi_level_per_eV_per_atom": 1.06, "unenhanced_sommerfeld_coefficient_mJ_per_K2_per_mol_of_atoms": 2.5, "density_g_per_cm3": 14.07, "volume_Å3_per_atom": 17.03, "magnetic_order": "none", "formation_energy_with_spin_orbit_eV_per_atom": -0.232, "band_gap_with_spin_orbit_eV": 0.0, "states_at_fermi_level_with_spin_orbit_per_eV_per_atom": 1.0, "dimensions_of_bonding": 3, "is_polar": true, "nearest_neighbours_Å": {"Nb–Pd": 2.74, "Ta–Au": 2.79}, "neighbours": {"Ta": "4 Au at 2.79 Å, 4 Nb at 2.90 Å, 2 Pd at 2.98 and 3.02 Å and 4 Ta at 3.37 Å", "Nb": "4 Pd at 2.74 Å, 2 Au at 2.89 and 3.10 Å, 4 Ta at 2.90 Å and 4 Nb at 3.37 Å", "Pd": "4 Nb at 2.74 Å, 4 Au at 2.83 Å and 2 Ta at 2.98 and 3.02 Å", "Au": "4 Ta at 2.79 Å, 4 Pd at 2.83 Å and 2 Nb at 2.89 and 3.10 Å"}, "shortest_distances_of_other_pairs_Å": {"Pd–Pd": 3.37, "Au–Au": 3.37}, "lowest_mixture_of_other_formulas": [{"formula": "Nb3Au2", "space_group": "I4/mmm", "share_of_atoms": 0.312, "formation_energy_eV_per_atom": -0.193, "structure_is_from": "the Materials Project"}, {"formula": "Ta3PdAu", "space_group": "I4mm", "share_of_atoms": 0.312, "formation_energy_eV_per_atom": -0.254, "structure_is_by_analogy": true}, {"formula": "TaPd2", "space_group": "Immm", "share_of_atoms": 0.188, "formation_energy_eV_per_atom": -0.456, "structure_is_from": "the Materials Project"}, {"formula": "NbPdAu", "space_group": "Pnma", "share_of_atoms": 0.188, "formation_energy_eV_per_atom": -0.342, "structure_is_from": "Alexandria"}], "energy_above_that_mixture_meV_per_atom": 77}, "structure": {"cell": {"a": 3.371, "c": 5.995}, "sites": [["Ta", "1a", 0, 0, 0], ["Nb", "1b", 0.5, 0.5, 0.2762], ["Pd", "1a", 0, 0, 0.5032], ["Au", "1b", 0.5, 0.5, 0.7591]], "relaxed_in": "r²SCAN", "before_relaxation": {"source": "a calculated one from the Alexandria database", "space_group": "P4mm", "cell": {"a": 3.392, "c": 6.046}, "sites": [["Ta", "1a", 0, 0, 0], ["Nb", "1b", 0.5, 0.5, 0.2717], ["Pd", "1a", 0, 0, 0.5], ["Au", "1b", 0.5, 0.5, 0.7571]]}}, "notes_on_the_results": {"notes": ["In a separate calculation of its elastic constants at 0 K, a strain lowered the structure's energy, so it came out mechanically unstable. These values are for it undistorted.", "The formation energy is relative to bcc Ta, bcc Nb, fcc Pd (ferromagnetic in r²SCAN, unlike the real metal; the moments lower that metal by about 10 meV per Pd atom) and fcc Au.", "No lower state came from starting with parallel or opposed spins."]}, "run_times": {"relaxation_and_ground_state": ["The learned potential PET-MAD, first guess at the structure, which DFT may not use (4 atoms): 8 s on 4 vCPUs (AMD EPYC).", "Our DFT code, r²SCAN single point, 15 runs: from 10 s (4 atoms, 486 k-points, light settings) to 52 s (8 atoms, 256 k-points, spin-polarised, light settings) on 4 vCPUs (Intel Xeon), summing to 6.3 min.", "Our DFT code, r²SCAN relaxation (4 atoms, 512 k-points, 5 steps): 24 s on 4 vCPUs (Intel Xeon).", "Our DFT code, r²SCAN relaxation (4 atoms, 3,072 k-points, 6 steps): 24 s on 16 vCPUs (Intel Xeon).", "Our DFT code, r²SCAN single point with band energies (4 atoms, 640 k-points, bands at 288 k-points): 18 s on 4 vCPUs (Intel Xeon).", "Our DFT code, r²SCAN single point with density of states (4 atoms, 2,000 k-points): 34 s on 4 vCPUs (Intel Xeon).", "Our DFT code, r²SCAN+SOC single point with density of states (4 atoms, 2,000 k-points): 26 s on 16 vCPUs (Intel Xeon).", "Together these used 44 vCPU-minutes."]}}